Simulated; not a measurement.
{"formula": "SrMn2O4", "space_group": "Pbcm", "property": "refractive index and optical absorption", "method": {"name": "r²SCAN+U by independent particles, moved to HSE06's gap, without excitons, local fields, phonons or spin–orbit coupling", "program": "dft", "known_error": "We have no test on magnets, and in our tests on 54 other crystals with direct gaps over 1.2 eV, it missed the refractive index measured below the gap by 3% on average."}, "notes": ["In a magnet one shift for all transitions is crude, and those within an ion's own shell, which colour many such crystals, are missing.", "The onsets share the error of HSE06's gap. In our tests on 44 magnetic insulators of 3d metals, HSE06 missed the measured gap, mostly an edge of absorption, by 0.7 eV on average, and was usually too wide.", "The remaining notes are on the crystal's structure and ground state.", "In our tests on oxides, the gap in r²SCAN with a U missed measured ones by 0.5 eV on average, and was about as often too wide as too narrow.", "r²SCAN+U can choose the wrong magnetic order, or give one to a crystal that really has none."], "caution": "The crystal's structure or ground state is in some doubt; see the notes after the results.", "structure": {"cell": {"a": 3.313, "b": 10.215, "c": 9.889}, "sites": [["Sr", "4d", 0.1788, 0.1512, 0.25], ["Mn", "8e", 0.2981, 0.6084, 0.5685], ["O", "4c", 0.042, 0.25, 0], ["O", "4d", 0.3069, 0.8293, 0.25], ["O", "8e", 0.3017, 0.524, 0.1032]], "relaxed_in": "r²SCAN+U (U = 1.7 eV on Mn)", "starting_structure": "a guess, made by putting other elements into another crystal's structure, and relaxing or resizing it with learned potentials"}, "values": {"refractive_index_at_long_wavelengths": 2.11, "electronic_permittivity": 4.46, "refractive_index_at_589_nm": 2.18, "refractive_index_at_589_nm_by_polarisation": {"along a": 2.1, "along b": 2.2, "along c": 2.25}, "birefringence_at_long_wavelengths": 0.137, "birefringence_at_589_nm": 0.152, "abbe_number": 20, "onset_of_direct_absorption_at_1_per_μm_eV": 4.04, "onset_above_band_gap_eV": 0.03, "onset_of_direct_absorption_at_10_per_μm_eV": 4.2, "direct_absorption_at_589_nm_per_μm": 0, "efficiency_of_an_ideal_solar_cell_0.5_μm_thick_by_direct_absorption_percent": 0.0}, "ground_state": {"method": "r²SCAN+U", "program": "dft", "energy_above_hull_meV_per_atom": 6, "magnetic_order": "antiferromagnetic"}, "notes_on_the_results": {"notes": ["Every transition is moved up by 1.38 eV, which makes the least direct gap 4.03 eV, as in HSE06. That is also its band gap, to within 0.02 eV.", "The transition across r²SCAN+U's least direct gap is weak: its Kane energy 2|p|²/m is 0.25 eV, as a mean over polarisations (0.00 along a, 0.74 along b and 0.00 along c). The first transition at that point whose mean Kane energy is 1 eV or more lies 0.58 eV higher.", "Some polarisation reaches 1 per μm at 4.03 eV, and at 4.15 eV all of them do, a spread of 0.13 eV. By axis, it is first reached at 4.15 eV along a, 4.03 eV along b and 4.15 eV along c.", "Up to 11 eV, the mean ε₂, smoothed by 0.1 eV, has peaks of 4.2 at 4.4 eV and 5.7 at 6.3 eV.", "The remaining notes are on the crystal's structure and ground state.", "In rougher runs, whose k-points may differ, another magnetic order lies only 0.4 meV per Mn above the one that is given, and has a gap in r²SCAN+U that is about 0.4 eV narrower."]}, "run_times": {"this_property": ["HSE06 single point with band energies (56 atoms, 12 k-points, bands at 7 k-points, spin-polarised): 1.9 min on 32 vCPUs (Intel Xeon).", "r²SCAN+U single point with independent-particle optics (56 atoms, 60 k-points, 30-point k-mesh for the optics, 527 bands, k·p interpolation between the k-points, spin-polarised): 3.4 min on 16 vCPUs (AMD EPYC).", "r²SCAN+U single point with independent-particle optics (56 atoms, 60 k-points, 1 k-point for the optics, 203 empty bands, spin-polarised): 80 s on 16 vCPUs (AMD EPYC).", "Together these used 2.3 vCPU-hours."]}}